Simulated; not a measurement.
{"formula": "Au4Al3", "space_group": "I4/mmm", "property": "electron–phonon coupling and superconductivity", "method": {"name": "Harmonic phonons and their coupling to the electrons by linear response in PBEsol, with spin–orbit coupling, and then the isotropic Eliashberg equations, with an assumed μ* of 0.13, the conventional value (arXiv:cond-mat/9604124), which we take at the phonons' root mean square energy", "program": "dft", "known_error": "In our tests on 11 heavy superconductors it gave 0.4 to 3.4 times the measured transition temperatures, and typically 0.8 times."}, "notes": ["The mesh of phonons stands for a supercell 15 Å wide. The electrons' smearing of 0.4 eV, with which the phonons were calculated, can hide a weak charge-density wave. For the sums over the Fermi surface, the phonons and their coupling were interpolated onto a much denser mesh.", "A transition temperature of zero means that none was found down to 0.1 K.", "It's in PBEsol since we don't run r²SCAN's linear response with spin–orbit coupling."], "caution": "Some of these results are doubtful; see the notes after them.", "structure": {"cell": {"a": 3.476, "c": 19.121}, "sites": [["Au", "4e", 0, 0, 0.1572], ["Au", "4e", 0, 0, 0.4289], ["Al", "2a", 0, 0, 0], ["Al", "4e", 0, 0, 0.2924]], "relaxed_in": "r²SCAN", "starting_structure": "a calculated one from the Alexandria database"}, "values": {"electron_phonon_coupling_lambda": 0.32, "lambda_by_the_element_that_moves": {"Au": 0.26, "Al": 0.06}, "three_lowest_branches_share_of_lambda_percent": 58, "most_strongly_coupled_share_of_the_zone_that_gives_half_of_lambda_percent": 33, "superconducting_temperature_K": 0.0, "superconducting_temperature_at_other_mu_star_K": {"0.10": 0, "0.16": 0}, "superconducting_temperature_anisotropic_K": 0.0, "sommerfeld_coefficient_with_phonon_enhancement_mJ_per_K2_per_mol_of_formula_units": 3.1, "states_of_both_spins_at_fermi_level_per_eV_per_atom": 0.14, "plasma_energy_eV": 4.5, "root_mean_square_fermi_speed_1e6_m_per_s": 0.95, "coupling_weighted_logarithmic_mean_phonon_energy_meV": 7.0, "coupling_weighted_root_mean_square_phonon_energy_meV": 14, "lambda_times_mean_square_phonon_energy_meV2": 65, "phonon_energy_below_which_half_of_lambda_lies_meV": 5.5, "highest_phonon_energy_meV": 45}, "ground_state": {"method": "r²SCAN", "program": "dft", "energy_above_hull_meV_per_atom": 21, "magnetic_order": "none"}, "notes_on_the_results": {"notes": ["The values aren't for the structure given, but for the one to which it relaxes again in PBEsol without spin–orbit coupling, where its volume is 1.5% smaller.", "With an eighth of the points on the mesh for the Fermi surface, λ comes out within 1%. The full mesh's density of states is within 3% of the converged one. The phonons' own mesh wasn't refined. The phonons were calculated directly at none of the wavevectors that would double the primitive cell, so an instability there could be missed."]}, "run_times": {"this_property": ["PBEsol single point, 2 runs (7 atoms): 3 s (100 k-points) and 4 s (800 k-points) on 4 vCPUs (Intel Xeon 6975P-C).", "PBEsol relaxation (7 atoms, 324 k-points, 5 steps): 9 s on 4 vCPUs (Intel Xeon Platinum 8488C).", "PBEsol+SOC DFPT electron–phonon coupling with its ground state, Boltzmann resistivity and Eliashberg equations (7 atoms, 200 k-points, 25-point q-mesh, 5,400-point fine k- and q-mesh): 39 min on 60 vCPUs (Intel Xeon).", "Together these used 39 vCPU-hours."]}}